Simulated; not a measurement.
{"formula": "C5H11NO2", "space_group": "Pnma", "property": "refractive index and optical absorption", "method": {"name": "r²SCAN+rVV10 by independent particles, moved to HSE06's gap, without excitons, local fields, phonons or spin–orbit coupling", "program": "dft", "known_error": "In our tests on three crystals of molecules or rare-gas atoms the refractive index was 6 to 9% too high, partly because their relaxed cells are denser than the measured ones."}, "notes": ["The onsets rest on HSE06's gap, which is too narrow in such crystals, and leave out excitons, which lower a real edge and so take back much of that error, or reverse it. In our two tests, that gap lay 0.3 and 0.4 eV above the measured edge of absorption.", "Coordinates of k are in the reciprocal axes of the conventional cell.", "The remaining notes are on the crystal's structure and ground state.", "In a crystal of molecules, the gap in r²SCAN+rVV10 was typically 35 to 45% narrower than by G₀W₀ in our tests."], "caution": "Some of these results are doubtful; see the notes after them.", "values": {"refractive_index_at_long_wavelengths": 1.59, "electronic_permittivity": 2.52, "refractive_index_at_589_nm": 1.6, "refractive_index_at_589_nm_by_polarisation": {"along a": 1.64, "along b": 1.55, "along c": 1.62}, "birefringence_at_long_wavelengths": 0.085, "birefringence_at_589_nm": 0.091, "abbe_number": 68, "onset_of_direct_absorption_at_1_per_μm_eV": 7.19, "onset_above_band_gap_eV": 0.51, "onset_of_direct_absorption_at_10_per_μm_eV": 7.41, "direct_absorption_at_589_nm_per_μm": 0, "efficiency_of_an_ideal_solar_cell_0.5_μm_thick_by_direct_absorption_percent": 0.0}, "structure": {"cell": {"a": 14.448, "b": 6.645, "c": 5.904}, "sites": [["C", "4c", 0.0795, 0.25, 0.0447], ["C", "4c", 0.2289, 0.25, 0.8602], ["C", "4c", 0.2934, 0.25, 0.654], ["C", "8d", 0.0961, 0.0661, 0.6921], ["H", "4c", 0.005, 0.25, 0.0146], ["H", "8d", 0.0208, 0.0707, 0.6836], ["H", "8d", 0.101, 0.1149, 0.1349], ["H", "8d", 0.1207, 0.5654, 0.7847], ["H", "8d", 0.1268, 0.071, 0.5245], ["H", "8d", 0.2435, 0.1168, 0.9616], ["O", "4c", 0.2608, 0.25, 0.4576], ["O", "4c", 0.3775, 0.25, 0.7094], ["N", "4c", 0.126, 0.25, 0.8184]], "relaxed_in": "r²SCAN+rVV10", "starting_structure": "a measured one from the Crystallography Open Database"}, "ground_state": {"method": "r²SCAN+rVV10", "program": "dft", "energy_above_hull_meV_per_atom": 143, "magnetic_order": "none"}, "notes_on_the_results": {"notes": ["Every transition is moved up by 1.31 eV, which makes the least direct gap 6.68 eV, as in HSE06. That is also its band gap.", "The transition across r²SCAN+rVV10's least direct gap, at a point near k = (0, 0.2, 0), is weak: its Kane energy 2|p|²/m is 0.02 eV, as a mean over polarisations (0.00 along a, 0.00 along b and 0.05 along c). The first transition at that point whose mean Kane energy is 1 eV or more lies 0.82 eV higher.", "Direct absorption that is under 1 per μm, but can still matter in a thick piece, begins at the least direct gap of 6.68 eV.", "Some polarisation reaches 1 per μm at 6.86 eV, but from 6.95 to 7.16 eV none does, and only at 7.58 eV do they all. By axis, it is first reached at 6.86 eV along a, 7.58 eV along b and 7.19 eV along c. In between, the strongest absorption falls back to 0.86 per μm, at 7.10 eV.", "Up to 14 eV, the mean ε₂, smoothed by 0.1 eV, has peaks of 2.5 at 8.1 eV and 1.8 at 10.3 eV.", "A weaker band lies below the main absorption, and the onset at 1 per μm may be either's.", "The remaining notes are on the crystal's structure and ground state.", "Its volume ends 7% smaller than in the measured structure from which it began. The calculation leaves out thermal and zero-point expansion.", "Another structure of this formula, a measured one (COD 2005161) in space group P-1, made of separate C₅H₁₁O₂N molecules whose atoms are bonded differently, lies 78 meV per atom below the crystal."]}, "run_times": {"this_property": ["HSE06 single point with band energies (76 atoms, 12 k-points, bands at 7 k-points): 52 s on 16 vCPUs (Intel Xeon).", "r²SCAN+rVV10 single point with independent-particle optics (76 atoms, 32 k-points, 16-point k-mesh for the optics, 253 bands, k·p interpolation between the k-points): 18 s on 16 vCPUs (AMD EPYC).", "r²SCAN+rVV10 single point with independent-particle optics (76 atoms, 32 k-points, 1 k-point for the optics, 112 empty bands): 39 s on 16 vCPUs (Intel Xeon).", "Together these used 29 vCPU-minutes."]}}